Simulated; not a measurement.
{"formula": "LiAlTe2", "space_group": "I-42d", "property": "phonon spectrum", "method": {"name": "harmonic phonons by finite displacements in r²SCAN+rVV10", "program": "The DFT code for the forces and phonopy 4.13 for the interpolation, with our own scripts for the force constants and sums", "known_error": "In our tests of r²SCAN on insulators without moments, the highest optical frequency at Γ, without any longitudinal shift, was typically 1.3% from the measured one (91 crystals) and the entropy at 298 K 1.2% (62), with nine in ten within about 6 and 4%, but one soft polar mode was 30% too low."}, "notes": ["The force constants are from frozen waves at 4 distinct wavevectors, on a superlattice that is at least 12 Å across.", "The LO–TO splitting is from Born charges and ε∞ found by perturbation theory with r²SCAN.", "The optical frequencies at Γ are without the shift of the longitudinal modes.", "The sums over the modes are given whether or not the crystal survives to each temperature, and leave out anharmonicity and thermal expansion.", "An instability between the calculated wavevectors could be missed, as could a weak one to a uniform strain.", "The Debye temperature is that of a Debye spectrum with the same mean frequency, and can lie far from the usual one, which rests on the sound waves.", "The dispersion's lines are in the reciprocal axes of the conventional cell, and run from Γ up to the wave that doubles the primitive cell. A point with * is interpolated, which is least sure for the lowest branches, and can make a real mode imaginary. At ζ = 0 the longitudinal modes have their shift for that direction.", "Wavevectors q are in the reciprocal axes of the conventional cell.", "The values leave out spin–orbit coupling.", "The remaining notes are on the crystal's structure and ground state.", "The gap in r²SCAN+rVV10 is typically 20 to 30% too narrow, by our tests.", "With spin–orbit coupling a gap in r²SCAN+rVV10 is usually too narrow, so it needn't be nearer the real one than the gap without."], "values": {"has_imaginary_modes": false, "highest_frequency_cm-1": 369, "optical_frequencies_at_gamma_cm-1": [53, 53, 83, 89, 89, 92, 94, 120, 148, 279, 289, 293, 293, 298, 311, 311, 314, 314, 331, 331, 343], "highest_longitudinal_frequency_at_gamma_cm-1": 359, "frequencies_at_zone_boundary_cm-1": {"q = (1/2, 0, 1/2)": [35, 43, 55, 58, 72, 74, 76, 81, 87, 96, 121, 141, 285, 291, 294, 297, 299, 306, 309, 311, 330, 330, 349, 351], "q = (1/2, 1/2, 0)": [43, 43, 44, 44, 55, 55, 78, 78, 103, 103, 136, 136, 290, 290, 301, 301, 308, 308, 312, 312, 330, 330, 343, 343], "q = (0, 0, 1)": [44, 44, 59, 59, 65, 65, 67, 67, 83, 83, 136, 136, 286, 286, 288, 288, 305, 305, 309, 309, 338, 338, 369, 369]}, "dispersion_cm-1": {"(ζ, 0, 0)": {"ζ = 0": [0, 0, 0, 53, 53, 83, 89, 89, 92, 94, 120, 148, 279, 289, 293, 295, 298, 311, 313, 314, 331, 331, 343, 359], "ζ = 1/4*": [24, 27, 39, 53, 57, 75, 86, 86, 93, 93, 121, 145, 280, 290, 292, 295, 298, 309, 313, 314, 331, 334, 337, 357], "ζ = 1/2*": [40, 48, 49, 54, 67, 74, 79, 81, 87, 94, 123, 140, 284, 290, 296, 296, 300, 305, 310, 312, 331, 334, 336, 357], "ζ = 3/4*": [43, 51, 53, 59, 62, 66, 76, 78, 84, 90, 130, 136, 286, 289, 289, 294, 306, 308, 309, 311, 332, 333, 356, 364], "ζ = 1": [44, 44, 59, 59, 65, 65, 67, 67, 83, 83, 136, 136, 286, 286, 288, 288, 305, 305, 309, 309, 338, 338, 369, 369]}, "(ζ, ζ, 0)": {"ζ = 0": [0, 0, 0, 53, 53, 83, 89, 89, 92, 94, 120, 148, 279, 289, 293, 295, 298, 311, 313, 314, 331, 331, 343, 359], "ζ = 1/8*": [17, 21, 29, 53, 55, 78, 85, 90, 92, 95, 121, 146, 279, 289, 294, 295, 297, 311, 313, 315, 332, 333, 339, 356], "ζ = 1/4*": [31, 39, 49, 55, 55, 71, 73, 88, 91, 99, 125, 143, 282, 289, 295, 296, 299, 311, 312, 315, 329, 336, 338, 349], "ζ = 3/8*": [41, 45, 47, 49, 58, 62, 68, 86, 94, 103, 131, 140, 287, 290, 298, 300, 304, 310, 312, 313, 327, 338, 342, 342], "ζ = 1/2": [43, 43, 44, 44, 55, 55, 78, 78, 103, 103, 136, 136, 290, 290, 301, 301, 308, 308, 312, 312, 330, 330, 343, 343]}, "(0, 0, ζ)": {"ζ = 0": [0, 0, 0, 53, 53, 84, 89, 89, 92, 94, 120, 148, 285, 289, 293, 293, 311, 311, 314, 314, 331, 331, 337, 343], "ζ = 1/4*": [14, 14, 24, 53, 53, 82, 85, 87, 87, 98, 122, 146, 285, 289, 292, 292, 309, 309, 313, 313, 337, 339, 339, 343], "ζ = 1/2*": [28, 28, 47, 54, 54, 76, 77, 80, 80, 99, 126, 143, 286, 288, 289, 289, 307, 307, 311, 311, 337, 342, 353, 353], "ζ = 3/4*": [39, 39, 55, 55, 66, 70, 71, 72, 72, 94, 131, 139, 286, 287, 288, 288, 306, 306, 309, 309, 337, 340, 365, 365], "ζ = 1": [44, 44, 59, 59, 65, 65, 67, 67, 83, 83, 136, 136, 286, 286, 288, 288, 305, 305, 309, 309, 338, 338, 369, 369]}}, "density_of_states": {"bin_width_cm-1": 20, "percent_of_modes": [0, 4, 14, 12, 10, 2, 6, 2, 0, 0, 0, 0, 0, 0, 17, 17, 9, 7, 0]}, "mean_frequency_cm-1": 195, "mean_frequency_by_element_cm-1": {"Li": 304, "Al": 285, "Te": 96}, "debye_temperature_of_the_mean_frequency_K": 374, "widest_gap_cm-1": 132, "branch_groups": [{"branches": 10, "range_cm-1": [0, 108], "kinetic_energy_percent": {"Te": 91}}, {"branches": 2, "range_cm-1": [120, 147], "kinetic_energy_percent": {"Te": 98}}, {"branches": 8, "range_cm-1": [279, 315], "kinetic_energy_percent": {"Li": 51, "Al": 38, "Te": 10}}, {"branches": 4, "range_cm-1": [327, 369], "kinetic_energy_percent": {"Al": 55, "Li": 41}}], "zero_point_energy_meV_per_atom": 36.3, "vibrational_free_energy_meV_per_atom": {"50 K": 35, "100 K": 30, "200 K": 9, "298 K": -22, "600 K": -159, "1000 K": -398}, "vibrational_entropy_J_per_K_mol_atoms": {"50 K": 6.2, "100 K": 13.8, "200 K": 25.9, "298 K": 34.5, "600 K": 51.1, "1000 K": 63.6}, "isochoric_heat_capacity_J_per_K_mol_atoms": {"50 K": 8.5, "100 K": 14.0, "200 K": 20.4, "298 K": 22.6, "600 K": 24.3, "1000 K": 24.7}, "isochoric_specific_heat_at_298_K_J_per_g_K": 0.313, "mean_on_site_force_constant_N_per_m": {"Li": 39, "Al": 140, "Te": 105}, "rms_displacement_along_one_axis_at_298_K_Å": {"Li": 0.167, "Al": 0.122, "Te": 0.127}, "rms_displacement_along_one_axis_at_0_K_Å": {"Li": 0.096, "Al": 0.055, "Te": 0.044}, "rms_displacement_by_axis_at_298_K_Å": {"Li": {"c": 0.179, "perpendicular to c": 0.161}, "Al": {"c": 0.119, "perpendicular to c": 0.124}, "Te": {"c": 0.131, "perpendicular to c": 0.125}}}, "structure": {"cell": {"a": 6.35, "c": 11.766}, "sites": [["Li", "4a", 0, 0, 0], ["Al", "4b", 0, 0, 0.5], ["Te", "8d", 0.2669, 0.25, 0.125]], "relaxed_in": "r²SCAN+rVV10", "starting_structure": "a measured one from the Crystallography Open Database"}, "ground_state": {"method": "r²SCAN+rVV10", "program": "dft", "energy_above_hull_meV_per_atom": 0, "magnetic_order": "none"}, "notes_on_the_results": {"notes": ["The zone's boundary is listed only where a wave doubles the cell. The softest mode there has 89% of its kinetic energy on Te. Te moves furthest."]}, "run_times": {"this_property": ["r²SCAN+rVV10 single point (8 atoms, 128 k-points): 15 s on 4 vCPUs (AMD EPYC).", "r²SCAN+rVV10 single point, 31 runs: from 9 s (8 atoms, 128 k-points) to 27 s (16 atoms, 64 k-points) on 16 vCPUs, summing to 8.0 min.", "r²SCAN DFPT permittivity and Born charges with their ground state (8 atoms, 75 k-points, further k-points of its own for the field's response): 39 s on 4 vCPUs (Intel Xeon Platinum 8488C).", "phonopy, phonon spectrum and thermal properties from given force constants (8 atoms): 2 s on 4 vCPUs (AMD EPYC).", "phonopy, phonon density of states from given force constants (8 atoms): 2 s on 4 vCPUs (AMD EPYC).", "phonopy, phonon dispersion from given force constants (8 atoms): 2 s on 4 vCPUs (AMD EPYC).", "Together these used 2.2 vCPU-hours."]}}